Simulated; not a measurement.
{"property": "binding energies and charge levels of a defect pair", "host": "silicon", "formula": "Si", "space_group": "Fd-3m", "defect": "Ge on a site of Si next to an interstitial Na", "symbol": "Ge_Si–Na_i", "method": "The defects' values and the gaps are calculated by DFT, and not measured. The main ones are the hybrid HSE06's, with r²SCAN's beside them where those were obtained. The program is the DFT code, a plane-wave PAW code, at 420 eV, with one mean-value k-point in each supercell. In every functional the cell is held at r²SCAN's lattice, and the host's sites and the distances between them are r²SCAN's. At each charge r²SCAN relaxed many starts in the small cell (sites, bonds made or broken, spins and random moves), and the best of those in the main cell. HSE06 then relaxed the best few at the charges that might be stable, with further starts where a carrier might settle on one atom. In the main cell the lowest states' energies add r²SCAN's change from that k-point to a 2×2×2 mesh. Charged cells have Kumagai and Oba's correction (Phys. Rev. B 89, 195205), by our own code, with the static permittivity. Band edges are the perfect crystal's in the same functional, a hybrid's from a coarse mesh plus r²SCAN's change to a fine one, and they aren't shifted to the measured gap. As a check of the size, r²SCAN's lowest structures were relaxed again in the large cell. There is no spin–orbit coupling, dispersion term or vibrational energy. Each run's spin is collinear and fixed. Open shells with no net spin were tried only on dangling bonds in a covalent crystal, or where some moments had turned over by themselves. Holes on separate anions were mostly tried only with parallel spins, so their net spin is undecided.", "known_error": "Against 60 measured levels of pairs, most of them in Si and none a deep one in an oxide, this method's HSE06 missed by 0.09 eV on average and by at most 0.42, so close levels or spins may be in the wrong order, and 14 of the 60 came out metastable or at or beyond a band's edge. Against 18 measured binding energies HSE06 missed by 0.21 eV on average and by at most 0.74, nearly always binding too strongly. Other functionals' values weren't checked against measurements. Levels in wide-gap oxides and nitrides are probably less sure, since they move with the share of exact exchange. The large cell moved about 95% of r²SCAN's levels and bindings by 0.09 eV or less, though it tends to move a layered host's further. Searching 61 defects again, with three times the random moves, found a lower state in HSE06 for 5 of them, by 0.2 to 0.5 eV, and at 7 of 183 stable charges.", "definitions": "The two parts are nearest neighbours of their kinds of site, and an interstitial lies beside its partner or on an atom beside it. A binding energy is the separate parts' energy less the pair's, so it's positive where they attract. At a fixed charge the parts share it in the cheapest way that their counted states allow, which may leave a hole (h⁺) or an electron (e⁻) to the crystal. At a given Fermi level each has its own stable charge, and electrons come and go at that level. A neutral defect is the lowest of its neutral state and its charged ones with their carriers given to the crystal, at the band's edge or self-trapped. Each charge has the lowest sites, shape and spin that were found for it, so a level may join states on unlike sites. Levels are thermodynamic. Stable charges, structures and unlabelled values are HSE06's. A level at or just beyond an edge is of a localised state, and may lie inside the real gap, above all where HSE06's is too narrow. Another functional's values are for the same charges, from its own valence band, and may lie outside its own gap. They're left out where no such state was obtained in it, or its lowest isn't counted. A state isn't counted if a carrier has over 30% of its weight spread on the far half of the atoms, so shallow, hydrogen-like levels are missing, and such a donor or acceptor shows as charged across the gap. Nor is one in which the host breaks down at an extreme charge, by joining its anions with more holes than the parts bring or by further atoms leaving their sites, though most that have a milder charge's shape do count, as do most pairs with v_O at +2. Such states weren't searched in full. A state's energy is its cell's less the perfect cell's, with its electrons exchanged at the valence band's top and no reservoir for its atoms. Its nearest atoms are in Å from its middle. An atom's moment is the spin in its share of the cell, which can be a neighbour's dangling bond's. A small v is a vacancy.", "notes_with_values_in_HSE06_unless_they_name_another_method": [], "band_gap_eV": {"HSE06": 1.14, "r2SCAN": 0.77}, "binding_energies": {"at_fixed_charge": [{"reaction": "Ge_Si(0) + Na_i(+1) → Ge_Si–Na_i(+1)", "binding_eV": {"HSE06": 0.06, "r2SCAN": 0.06, "r2SCAN_in_the_large_cell": 0.07}}], "by_fermi_level_in_HSE06": [{"fermi_level": "the valence band's top", "reaction": "Ge_Si(0) + Na_i(+1) → Ge_Si–Na_i(+1)", "binding_eV": {"HSE06": 0.06}}, {"fermi_level": "mid-gap", "reaction": "Ge_Si(0) + Na_i(+1) → Ge_Si–Na_i(+1)", "binding_eV": {"HSE06": 0.06}}, {"fermi_level": "the conduction band's bottom", "reaction": "Ge_Si(0) + Na_i(+1) → Ge_Si–Na_i(+1)", "binding_eV": {"HSE06": 0.06}}], "between_neutral_defects_in_HSE06": {"binding_eV": {"HSE06": 0.06}, "with_their_carriers_in_the_crystal": ["Ge_Si–Na_i(+1)", "Na_i(+1)"]}}, "stable_charges_in_HSE06": [1], "charge_transition_levels": [], "parts_alone": {"Ge_Si": {"stable_charges_in_HSE06": [0], "charge_transition_levels": []}, "Na_i": {"stable_charges_in_HSE06": [1], "charge_transition_levels": []}}, "states": [{"method": "HSE06, with r²SCAN's change to the finer mesh in its energy", "charge": 1, "stable_for_fermi_levels_eV": [0.0, 1.14], "net_spin_μB": 0, "structure": "One Ge lies on a 4-fold site of Si, with 4 Si at 2.36 to 2.48 Å and 1 Na at 2.51 Å. One Na lies between the sites, with 1 Ge at 2.51 Å and 9 Si at 2.51 to 2.79 Å. Those two atoms are 2.51 Å apart.", "energy_eV": {"HSE06": -5145.057}, "of_which_Kumagai_Oba_correction_eV": 0.155, "nearest_atoms": ["Ge -0.73 -0.73 -0.72", "Na 0.73 0.73 0.72", "Si -2.09 -2.09 -2.08", "Si -2.07 0.75 0.75", "Si 0.75 -2.07 0.75", "Si 0.75 0.75 -2.07", "Si -0.71 2.18 2.18", "Si 2.18 -0.71 2.18", "Si 2.18 2.18 -0.71", "Si 0.73 3.51 0.73", "Si 3.51 0.73 0.73", "Si 0.73 0.73 3.51"]}], "search": {"charges_tried": [-1, 0, 1, 2, 3], "r2SCAN_relaxations_in_the_small_cell": 225, "r2SCAN_relaxations_in_the_main_cell": 13, "HSE06_relaxations": 2}, "host_crystal": {"lattice": "relaxed in r²SCAN", "primitive_cell_Å": ["0.0000 2.7221 -2.7221", "-2.7221 -2.7221 0.0000", "0.0000 2.7221 2.7221"], "atoms_Å": ["Si -2.0415 0.6805 -2.0416", "Si -0.6805 2.0416 2.0416"], "static_permittivity_in_r2SCAN_xx_yy_zz": [11.7, 11.7, 11.7], "supercells": {"small": {"atoms": 64, "nearest_image_Å": 10.9}, "main": {"atoms": 216, "nearest_image_Å": 16.3, "matrix": [[-3, -6, -3], [-3, 0, 3], [-3, 0, -3]], "k_point": [0.23, -0.23, -0.25]}, "large": {"atoms": 512, "nearest_image_Å": 21.8}}}, "run_times": ["search of many r²SCAN relaxations, four at a time, in the small cell, 8 runs (64 to 65 atoms): 380 to 863 s each on 16 vCPUs (AMD EPYC).", "r²SCAN relaxation, in the main cell, 14 runs: 70 to 337 s each on 8 vCPUs (AMD EPYC).", "HSE06 band edges, in the primitive cell (2 atoms): 7 s on 32 vCPUs (AMD EPYC).", "r²SCAN band edges, in the primitive cell, 2 runs (2 atoms): 6 to 14 s each on 32 vCPUs (AMD EPYC).", "HSE06 relaxation, in the main cell, 3 runs: 7 to 8 s each on one H100.", "r²SCAN single point, in the main cell on 2×2×2 k-points, 9 runs: 87 to 269 s each on 16 vCPUs (AMD EPYC).", "r²SCAN single point, in the main cell, 2 runs: 67 to 93 s each on 8 vCPUs (AMD EPYC).", "r²SCAN relaxation, in the large cell: 113 s on 32 vCPUs (AMD EPYC).", "r²SCAN relaxation, in the large cell: 8 s on one H100."]}